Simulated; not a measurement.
{"formula": "Pt5Cu4Ga", "space_group": "P4/mmm", "property": "orbital make-up of the electronic states", "method": {"name": "r²SCAN, with Löwdin's projections of the states", "program": "our DFT code", "known_error": "In our tests on 61 crystals, our DFT code and VASP agreed within 0.05 eV on a centre and 1 point on a share nine times in ten, but another choice of orbitals often changes a share by 10 to 60% of itself, and typically moves a centre by 0.1 eV, or by 0.3 for an early metal's d and 0.7 for a metal's p."}, "notes": ["Our DFT code projects the states on free atoms' orbitals, made orthogonal by Löwdin's method, and our own script averages over energy, so counts and shares are approximate.", "A shell's centre is the mean energy of the middle 80% of its filled states, over all its element's atoms, and its marks are the means around their 10% and 90% points. Its count includes its share of the bonds, so a formally empty shell has one too.", "Energies are from the Fermi level, and states are counted down to −12 eV, or −17 for Ga 4s and Ga 4p. A shell may have gaps between its marks, so its centre is a mean and needn't be a level. Weight in a distant band can pull a mark far out, and the centre too.", "Densities of states are of both spins, and are converged to about 5%, except beside narrow peaks and in dips. Those at the Fermi level are averaged over about 0.1 eV, so beside a steep edge they take in its tail.", "The rest of the states lies in shells that aren't named, such as most elements' outer s, or in no orbital, as between the atoms. Most metals' empty p shells aren't projected on, so their neighbours' counts and shares take in part of that weight.", "These states are calculated without spin–orbit coupling, which would split Pt 5d."], "values": {"filled_shells": {"Pt 5d": {"electrons_per_atom": 9.1, "centre_eV": -3.23, "lower_mark_eV": -5.6, "upper_mark_eV": -0.7}, "Cu 3d": {"electrons_per_atom": 9.7, "centre_eV": -2.32, "lower_mark_eV": -4.2, "upper_mark_eV": -0.9}, "Ga 4s": {"electrons_per_atom": 1.0, "centre_eV": -8.3, "lower_mark_eV": -11.4, "upper_mark_eV": -2.9}, "Ga 4p": {"electrons_per_atom": 2.2, "centre_eV": -5.4, "lower_mark_eV": -9.6, "upper_mark_eV": -1.3}}, "states_at_the_fermi_level_per_eV_per_atom": 0.47, "mean_states_per_eV_per_atom_in_ranges_from_the_fermi_level": {"−1.5 to 0 eV": 1.38, "−0.3 to 0 eV": 0.87, "0 to 0.3 eV": 0.37, "0 to 1.5 eV": 0.28}, "shares_at_the_fermi_level_percent": {"Pt 5d": 52, "Cu 3d": 25, "Ga 4p": 4, "Ga 4s": 1, "the rest": 18}, "states_at_the_fermi_level_per_eV_per_atom_of_its_element": {"Pt 5d": 0.49, "Cu 3d": 0.29, "Ga 4s": 0.027, "Ga 4p": 0.18}}, "structure": {"cell": {"a": 2.806, "c": 17.349}, "sites": [["Pt", "1a", 0, 0, 0], ["Pt", "2g", 0, 0, 0.1985], ["Pt", "2g", 0, 0, 0.4005], ["Cu", "2h", 0.5, 0.5, 0.0992], ["Cu", "2h", 0.5, 0.5, 0.2968], ["Ga", "1d", 0.5, 0.5, 0.5]], "relaxed_in": "r²SCAN", "starting_structure": "a calculated one from the Alexandria database"}, "ground_state": {"method": "r²SCAN", "program": "our DFT code", "energy_above_hull_meV_per_atom": 50, "magnetic_order": "none"}, "notes_on_the_results": {"notes": ["Within 1.5 eV of the Fermi level the density of states, per eV and atom and averaged over about 0.1 eV, is highest (2.15) at −1.40 eV. Within 1.5 eV of the Fermi level it is lowest (0.23) at +1.35 eV."]}, "run_times": {"this_property": ["Our DFT code, r²SCAN single point with density of states (10 atoms, 507 k-points, 2,116-point k-mesh for the density of states): 14 s on 16 vCPUs (AMD EPYC)."]}}